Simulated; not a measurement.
{"formula": "MgB4O7", "space_group": "Cmcm", "property": "spin–orbit splittings at the band edges", "method": {"name": "r²SCAN with spin–orbit coupling", "program": "dft", "known_error": "In our tests on 11 semiconductors with no atom heavier than tellurium, r²SCAN's split-off energies were typically 5% under the measured ones (in Carrier and Wei, arXiv:cond-mat/0403409), while its gaps are usually too narrow, and its spin splittings have had only one test against measurement (Sakano et al., arXiv:1205.3005)."}, "notes": ["The bands, and so the gap, were made self-consistent with spin–orbit coupling, with no atom moved.", "The crystal has an inversion, which with time reversal keeps every level twofold, so no band's spins are split.", "Coordinates of k are in the reciprocal axes of the conventional cell.", "The remaining notes are on the crystal's structure and ground state.", "The gap in r²SCAN is typically 20 to 30% too narrow, by our tests."], "structure": {"cell": {"a": 10.817, "b": 6.512, "c": 5.138}, "sites": [["Mg", "4c", 0, 0.2305, 0.25], ["B", "8e", 0.2968, 0, 0], ["B", "8g", 0.1174, 0.8045, 0.25], ["O", "4c", 0, 0.9181, 0.25], ["O", "8g", 0.219, 0.9761, 0.25], ["O", "16h", 0.1282, 0.3181, 0.5202]], "relaxed_in": "r²SCAN", "starting_structure": "a calculated one from the Alexandria database"}, "values": {"r²SCAN_gap_without_the_coupling_eV": 7.67, "r²SCAN_gap_with_the_coupling_eV": 7.67, "valence_top_at": "near k = (0, 0, 0.29)", "conduction_bottom_at": "Γ", "valence_spin_splitting_meV": 0, "valence_spin_splitting_coefficient_α_eV_Å": 0, "conduction_spin_splitting_meV": 0, "conduction_spin_splitting_coefficient_α_eV_Å": 0}, "ground_state": {"method": "r²SCAN", "program": "dft", "energy_above_hull_meV_per_atom": 21, "magnetic_order": "none"}, "notes_on_the_results": {"notes": ["Without the coupling, neither edge is a threefold level that lies clear of the other bands, so no split-off energy is given.", "The remaining notes are on the crystal's structure and ground state.", "The crystal lies 21 meV per atom above another structure of this formula, one from the Materials Project in space group Pbca."]}, "run_times": {"this_property": ["r²SCAN+SOC single point with band energies (24 atoms, 75 k-points, with a search for the band edges over many further k-points): 19 s on 16 vCPUs (AMD EPYC)."]}}